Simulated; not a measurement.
{"formula": "CuInTe2", "space_group": "I-42d", "property": "the band gap in the modified Becke–Johnson potential, a semilocal stand-in for a hybrid", "method": {"name": "the mBJ potential, starting from the crystal as relaxed in r²SCAN+rVV10", "program": "VASP 6.6.1", "run_in": "mBJ", "in_general": "Tran and Blaha's potential (2009) is made for gaps. It is self-consistent on the ground state's structure and magnetic order, without spin–orbit coupling. In our tests against measured gaps, it erred by 0.2 eV without bias for 29 common s–p semiconductors, where r²SCAN was 0.55 too low. mBJ averaged 0.7 too low for wide-gap insulators, 0.4 for empty d shells and 1.3 for copper(I). Open d shells can be far off. VASP gives the potential and its levels, and our own scripts find the band edges.", "caveats": ["The authors of mBJ fitted its two parameters to the measured band gaps of 23 solids, and this crystal may have been among them."]}, "structure": {"cell": {"a": 6.199, "c": 12.415}, "sites": [["Cu", "4a", 0, 0, 0], ["In", "4b", 0, 0, 0.5], ["Te", "8d", 0.2156, 0.25, 0.125]], "relaxed_in": "r²SCAN+rVV10", "starting_structure": "a measured one from the Crystallography Open Database"}, "values": {"band_gap_in_mBJ_in_eV": 0.75, "excess_of_the_least_direct_gap_over_the_band_gap_in_mBJ_in_eV": 0}, "notes_on_the_results": {"notes": ["Band gap in mBJ, by VASP, on the structure that r²SCAN+rVV10 gave: 0.75 eV, direct, at Γ.", "The potential's strength c, which follows from the cell's mean of |∇ρ|/ρ, is 1.23. Becke and Johnson's own potential has c = 1.", "Band gap in r²SCAN+rVV10 itself, by our DFT code in the ground state: 0.46 eV, direct, at Γ."]}, "run_times": {"this_calculation": ["VASP, mBJ ground state and band-edge search (8 atoms, 75 k-points): 3.1 min on 16 vCPUs (AMD EPYC)."]}}